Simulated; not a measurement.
{"material": "amorphous SiO₂/largely crystalline HfO₂ with an oxide layer of 75% Zr and 25% Al", "family": "dipole layers between amorphous silica and largely crystalline hafnia", "design": {"dopant": "Zr", "codopant": "Al", "share": 25}, "added_cations_1e14_per_cm2": {"Al": 1.81, "Zr": 5.44}, "method": "Learned potentials made this structure. NEP89 quenched the two films, and PET-MAD relaxed them, and then, with every mass set to 25 u, melted the middle of the stack at 5000 K, held it at 3200 K for 4.5 ps, cooled it to 1400 K in 9 ps and then to 100 K, and relaxed it. r²SCAN at 500 eV (PAW, Γ point, dipole correction) then relaxed it for up to 12 steps, towards 0.12 eV/Å. Atoms tagged 0 stayed where the potentials put them, and those tagged 2 moved as one body. The undoped stacks' and crystalline oxides' values were calculated beforehand in the DFT code, with the same PAW files. A threshold shift is the vacuum step of a blank, which is the same stack with a layer of HfO₂, less this stack's.", "check_against_measurements": "This method missed its check: for six elements, differences between mean shifts were 0.32 V off, where 0.25 was allowed and predicting no change gives 0.44. That supports a large change's direction, and not its size. The other quantities are unchecked. Measured with Al alone, in other stacks: +40 mV for each 10¹⁴/cm² (Suarez-Segovia et al., IEEE Electron Device Letters), and +0.12 V for 0.56 nm of its oxide (Zheng et al., IEEE Transactions on Electron Devices, 2022). No measured shift was compared for Zr.", "limits": "There is no silicon channel, gate metal or fixed charge, and the layer was put at the interface by hand. The potentials have no explicit long-range electrostatics. PET-MAD's energies favour large dipoles more than r²SCAN's do, so it probably exaggerates differences between layers. The slab's free faces can set its gap. The melt's height is fixed by an assumed volume for each oxide, which the added thickness mostly repeats.", "note": "This is one small glass. Its step scatters from glass to glass by 0.6 to 1.2 V, depending on the layer, so only the mean of many is a prediction. A state's shares are as the DFT code divides it among the atoms, and another division would give other shares.", "zero_of_the_shifts": "The blank only adds HfO₂ to HfO₂, which should shift nothing, yet its vacuum step lies 0.26 ± 0.05 V from that of the stack with no layer, for an unknown cause. So the zero of these shifts is unsure by about that much, and those from the blank were mostly more negative than the measured ones. This layer's mean shift is negative from the blank and positive from the stack with no layer, so the calculation doesn't show which way it moves a threshold.", "threshold_shift_of_all_cells_V": {"mean": -0.049, "standard_error": 0.066, "cells": 128, "mean_from_the_stack_with_no_layer": 0.216}, "r2SCAN": {"vacuum_step_hafnia_less_silica_eV": -1.256, "slab_gap_eV": 4.224, "highest_filled_state_shares": {"O": 0.95, "Si": 0.0, "Hf": 0.03, "Zr": 0.01, "Al": 0.01}, "lowest_empty_state_shares": {"O": 0.3, "Si": 0.01, "Hf": 0.05, "Zr": 0.64, "Al": 0.0}, "threshold_shift_V": -0.01, "largest_force_left_eV_per_angstrom": 0.32, "dopants": {"Al": {"effective_coordination_number": 4.9, "oxygen_bond_angstrom": 1.828, "share_of_its_oxygens_on_Si": 0.0, "share_of_its_oxygens_on_Hf": 0.8}, "Zr": {"effective_coordination_number": 4.6, "oxygen_bond_angstrom": 2.056, "share_of_its_oxygens_on_Si": 0.28, "share_of_its_oxygens_on_Hf": 0.6}}, "Si_O_Si_bridges": 44, "oxygens_on_one_Si": 8, "O_O_bonds": 0}, "structure_from_the_learned_potentials": {"cell_angstrom": [10.5, 10.5, 29.0], "elements": "O O Si O O O O O O Si Si O Si Si Si O O O Si O O O Si O O O Si Si O O Si O O O Si O Si O O Si O O O O O Si O Si O Si Si O O Si Si Si O O O O O Si O O O O Si Si O O O O Hf O O Hf Hf O O Hf O O O Hf O O O O O O O O O Hf O O O Hf Hf O O Hf O Hf O O Hf O Hf O Hf O O O Hf O Hf Hf O O O O O Hf Hf O Hf Hf Hf Hf O O O O O O Hf O O O O Hf O O O O O Zr O Zr Al Zr O O O Al O Zr O O Zr O O Zr O O O", "tags": "01111011100000101111101111100001011011100010001001100011011011101101010121122121111122211211222211222111122221212111122222112112111111221122222211111111111111111111111", "positions_angstrom": [[4.499, 5.243, 8.054], [1.667, 2.142, 9.799], [6.515, 5.923, 13.537], [7.67, 9.69, 13.456], [3.279, 8.148, 11.764], [5.368, 9.921, 7.884], [7.108, 7.267, 12.882], [8.476, 9.056, 11.15], [0.367, 5.656, 10.306], [0.792, 3.009, 8.705], [7.914, 2.068, 6.43], [8.447, 5.785, 8.564], [2.76, 0.124, 5.69], [0.438, 2.083, 5.92], [9.455, 6.332, 9.716], [2.792, 8.955, 5.277], [3.026, 3.984, 13.162], [0.117, 10.276, 9.764], [10.199, 5.486, 11.837], [8.81, 6.204, 11.244], [0.559, 8.514, 11.624], [0.823, 3.657, 5.535], [4.532, 8.318, 10.732], [6.009, 1.424, 9.828], [9.805, 7.857, 9.31], [7.812, 2.676, 11.135], [0.958, 0.904, 10.623], [3.788, 9.513, 8.078], [1.086, 4.467, 7.986], [6.609, 2.054, 5.425], [2.963, 7.455, 6.108], [5.049, 6.919, 10.038], [4.731, 3.863, 5.8], [7.55, 4.692, 13.734], [4.859, 5.332, 9.635], [4.02, 1.155, 5.272], [4.256, 4.262, 12.165], [4.481, 1.046, 15.311], [5.838, 9.002, 11.451], [8.201, 5.135, 7.107], [9.337, 1.757, 5.677], [6.716, 5.608, 6.538], [10.244, 1.491, 11.541], [8.079, 3.522, 7.135], [2.84, 0.066, 7.309], [6.01, 0.874, 8.3], [6.114, 4.263, 9.829], [5.057, 2.26, 5.958], [9.622, 5.495, 6.337], [9.409, 2.792, 11.045], [6.28, 2.83, 10.644], [3.342, 8.028, 7.585], [1.396, 0.926, 5.23], [5.08, 5.308, 6.525], [2.006, 9.117, 12.106], [7.269, 8.731, 12.205], [7.493, 1.018, 7.621], [2.09, 0.126, 11.463], [4.236, 2.069, 17.771], [1.676, 6.366, 6.124], [3.74, 4.776, 10.689], [8.367, 9.973, 14.888], [9.851, 3.136, 9.5], [4.261, 6.503, 5.727], [3.805, 9.35, 9.685], [6.252, 6.213, 15.166], [0.707, 5.04, 6.474], [9.96, 8.967, 10.482], [0.707, 1.94, 7.502], [5.218, 2.961, 11.879], [5.08, 1.998, 7.571], [5.62, 9.846, 17.076], [9.054, 4.729, 22.231], [5.697, 10.258, 20.007], [1.47, 5.897, 15.659], [3.802, 2.142, 23.336], [7.302, 2.143, 23.338], [0.002, 7.729, 17.781], [5.551, 6.091, 23.712], [1.838, 9.071, 18.257], [1.881, 10.284, 20.124], [5.625, 5.046, 20.018], [4.633, 7.417, 17.78], [8.885, 9.059, 18.371], [0.298, 8.865, 21.955], [9.055, 3.286, 23.76], [3.802, 8.864, 21.952], [5.481, 2.309, 19.901], [7.333, 5.122, 17.969], [3.806, 6.143, 21.753], [7.764, 0.936, 15.306], [7.262, 2.541, 18.214], [7.296, 8.863, 21.954], [9.047, 9.977, 22.238], [7.3, 6.144, 21.753], [9.048, 0.843, 23.711], [2.009, 5.033, 20.072], [0.236, 6.371, 19.618], [5.55, 9.981, 22.241], [7.307, 3.614, 21.945], [2.051, 3.284, 23.754], [0.33, 1.122, 19.64], [2.174, 2.274, 19.565], [5.571, 3.736, 18.353], [9.007, 5.029, 20.06], [0.303, 6.145, 21.752], [5.555, 4.731, 22.23], [5.551, 0.846, 23.717], [0.299, 7.388, 23.341], [9.04, 10.222, 20.115], [3.801, 7.389, 23.341], [0.169, 10.288, 18.083], [9.046, 8.532, 23.766], [7.08, 8.057, 18.294], [9.07, 3.672, 18.408], [9.039, 7.55, 19.827], [7.233, 6.476, 19.652], [0.301, 2.141, 23.335], [2.05, 6.089, 23.708], [3.805, 3.613, 21.943], [2.05, 0.842, 23.708], [0.298, 0.894, 21.752], [9.972, 10.211, 15.065], [7.342, 1.162, 19.713], [7.297, 7.388, 23.342], [0.26, 4.964, 18.17], [1.964, 3.851, 18.276], [2.05, 9.976, 22.236], [7.671, 4.617, 15.721], [3.884, 6.366, 19.551], [2.069, 7.462, 19.43], [9.13, 2.296, 19.912], [0.281, 2.414, 17.938], [1.991, 0.843, 16.151], [3.808, 0.894, 21.754], [2.05, 8.532, 23.764], [3.854, 1.045, 19.634], [9.027, 3.28, 16.355], [7.298, 0.894, 21.755], [0.303, 3.614, 21.941], [5.548, 8.535, 23.77], [2.054, 4.728, 22.23], [9.051, 6.091, 23.71], [5.553, 3.288, 23.756], [9.941, 3.913, 12.067], [2.079, 8.579, 16.355], [0.461, 2.688, 14.483], [0.147, 7.238, 15.76], [9.108, 6.111, 15.805], [0.021, 1.534, 15.94], [5.341, 8.921, 18.767], [6.285, 1.211, 16.549], [3.684, 9.821, 18.544], [2.398, 3.5, 16.23], [3.793, 4.801, 18.209], [3.329, 2.015, 16.212], [5.442, 7.588, 20.1], [5.99, 7.934, 16.262], [7.766, 0.206, 17.98], [0.462, 5.889, 13.2], [3.255, 9.73, 15.187], [6.019, 3.404, 16.276], [2.059, 9.337, 13.694], [1.488, 4.373, 14.35], [8.046, 8.76, 15.946], [4.794, 8.572, 14.854], [5.163, 5.471, 12.783]]}, "structure_after_r2SCAN": {"cell_angstrom": [10.5, 10.5, 29.0], "elements": "O O Si O O O O O O Si Si O Si Si Si O O O Si O O O Si O O O Si Si O O Si O O O Si O Si O O Si O O O O O Si O Si O Si Si O O Si Si Si O O O O O Si O O O O Si Si O O O O Hf O O Hf Hf O O Hf O O O Hf O O O O O O O O O Hf O O O Hf Hf O O Hf O Hf O O Hf O Hf O Hf O O O Hf O Hf Hf O O O O O Hf Hf O Hf Hf Hf Hf O O O O O O Hf O O O O Hf O O O O O Zr O Zr Al Zr O O O Al O Zr O O Zr O O Zr O O O", "tags": "01111011100000101111101111100001011011100010001001100011011011101101010121122121111122211211222211222111122221212111122222112112111111221122222211111111111111111111111", "positions_angstrom": [[4.499, 5.243, 8.054], [1.642, 2.144, 9.804], [6.232, 5.895, 13.336], [7.635, 9.473, 13.283], [3.068, 8.148, 11.732], [5.368, 9.921, 7.884], [6.851, 7.157, 12.572], [8.268, 9.039, 10.912], [0.372, 5.779, 10.299], [0.792, 3.009, 8.705], [7.914, 2.068, 6.43], [8.447, 5.785, 8.564], [2.76, 0.124, 5.69], [0.438, 2.083, 5.92], [9.457, 6.404, 9.66], [2.792, 8.955, 5.277], [2.76, 3.851, 13.016], [-0.045, 10.377, 9.729], [10.149, 5.633, 11.798], [8.775, 6.299, 11.173], [0.352, 8.561, 11.552], [0.823, 3.657, 5.535], [4.343, 8.309, 10.727], [6.028, 1.45, 9.822], [9.778, 7.914, 9.19], [7.784, 2.782, 11.154], [0.86, 0.939, 10.608], [3.788, 9.513, 8.078], [1.086, 4.467, 7.986], [6.609, 2.054, 5.425], [2.963, 7.455, 6.108], [4.854, 6.89, 10.081], [4.731, 3.863, 5.8], [7.231, 4.637, 13.544], [4.749, 5.309, 9.645], [4.02, 1.155, 5.272], [4.037, 4.151, 12.072], [3.919, 1.048, 15.088], [5.656, 9.04, 11.372], [8.201, 5.135, 7.107], [9.337, 1.757, 5.677], [6.716, 5.608, 6.538], [10.199, 1.583, 11.552], [8.079, 3.522, 7.135], [2.84, 0.066, 7.309], [6.01, 0.874, 8.3], [6.045, 4.304, 9.891], [5.057, 2.26, 5.958], [9.622, 5.495, 6.337], [9.383, 2.886, 11.05], [6.235, 2.853, 10.665], [3.342, 8.028, 7.585], [1.396, 0.926, 5.23], [5.08, 5.308, 6.525], [1.803, 9.124, 12.078], [7.108, 8.656, 12.006], [7.493, 1.018, 7.621], [1.964, 0.114, 11.426], [3.895, 2.034, 17.559], [1.676, 6.366, 6.124], [3.578, 4.644, 10.57], [7.915, 10.035, 14.746], [9.854, 3.198, 9.508], [4.261, 6.503, 5.727], [3.694, 9.37, 9.67], [6.011, 6.242, 14.947], [0.707, 5.04, 6.474], [9.807, 9.03, 10.369], [0.707, 1.94, 7.502], [5.106, 2.917, 11.852], [5.08, 1.998, 7.571], [4.984, 9.815, 16.743], [8.518, 4.868, 22.011], [5.186, 10.37, 19.772], [1.179, 5.629, 15.658], [3.267, 2.282, 23.117], [6.767, 2.282, 23.119], [-0.475, 7.906, 17.515], [5.016, 6.231, 23.492], [1.278, 9.278, 17.913], [1.345, 10.424, 19.885], [5.122, 5.166, 19.778], [4.201, 7.392, 17.537], [8.36, 9.188, 18.076], [-0.237, 9.005, 21.735], [8.519, 3.426, 23.541], [3.266, 9.004, 21.732], [4.953, 2.432, 19.721], [6.862, 5.274, 17.707], [3.271, 6.282, 21.533], [6.933, 0.81, 14.866], [6.802, 2.733, 18.102], [6.761, 9.003, 21.734], [8.511, 10.117, 22.018], [6.765, 6.284, 21.533], [8.512, 0.982, 23.491], [1.493, 5.184, 19.852], [-0.246, 6.574, 19.388], [5.014, 10.12, 22.021], [6.771, 3.754, 21.725], [1.516, 3.424, 23.534], [-0.196, 1.25, 19.464], [1.738, 2.408, 19.314], [5.073, 3.824, 18.146], [8.45, 5.176, 19.865], [-0.233, 6.285, 21.532], [5.019, 4.87, 22.01], [5.015, 0.986, 23.498], [-0.237, 7.527, 23.121], [8.48, 10.358, 19.871], [3.265, 7.528, 23.121], [-0.437, 10.486, 17.865], [8.511, 8.672, 23.546], [6.54, 8.211, 18.12], [8.562, 3.804, 18.296], [8.527, 7.69, 19.541], [6.711, 6.597, 19.435], [-0.235, 2.281, 23.115], [1.514, 6.228, 23.488], [3.269, 3.752, 21.723], [1.515, 0.982, 23.488], [-0.237, 1.034, 21.532], [9.406, 10.559, 15.072], [6.815, 1.291, 19.506], [6.761, 7.528, 23.122], [-0.279, 5.15, 17.977], [1.429, 4.009, 18.083], [1.514, 10.116, 22.016], [7.306, 4.592, 15.529], [3.354, 6.485, 19.3], [1.564, 7.617, 19.137], [8.612, 2.43, 19.78], [-0.222, 2.613, 17.877], [1.593, 0.61, 16.392], [3.272, 1.034, 21.534], [1.514, 8.671, 23.544], [3.351, 1.114, 19.428], [8.59, 3.191, 16.181], [6.762, 1.034, 21.535], [-0.233, 3.754, 21.721], [5.012, 8.675, 23.55], [1.518, 4.868, 22.01], [8.515, 6.23, 23.49], [5.017, 3.428, 23.536], [9.963, 4.039, 12.055], [1.716, 8.416, 16.176], [0.135, 2.609, 14.271], [-0.058, 7.052, 15.575], [8.817, 6.035, 15.573], [-0.302, 1.688, 15.916], [4.812, 9.004, 18.535], [5.761, 1.264, 16.303], [3.176, 9.829, 18.396], [1.817, 3.263, 16.114], [3.28, 4.85, 17.978], [2.823, 1.858, 16.161], [4.887, 7.707, 19.885], [5.615, 7.891, 16.106], [7.134, 0.343, 17.716], [0.301, 6.048, 13.228], [3.054, 9.606, 15.149], [5.603, 3.428, 16.066], [1.778, 9.334, 13.659], [1.181, 4.244, 14.16], [7.625, 8.857, 15.862], [4.483, 8.433, 14.582], [4.833, 5.431, 12.693]]}, "run_times": ["melt and quench of 2 cells with the learned potential PET-MAD, 64 runs (167 atoms): 2,811 to 7,148 s each on 4 vCPUs (AMD EPYC, Intel Xeon).", "r²SCAN relaxation, 128 runs (167 atoms): 130 to 963 s each on 16 vCPUs (AMD EPYC, Intel Xeon).", "HSE06 single point, 4 runs (167 atoms): 444 to 1,041 s each on 16 vCPUs (AMD EPYC, Intel Xeon)."]}